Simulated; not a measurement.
{"formula": "Zn3WN4", "space_group": "I-42m", "property": "shifts of the vibrations at Γ with pressure", "method": {"name": "harmonic modes at Γ, from force constants by perturbation theory in r²SCAN, in cells with 2% less and more volume, with the shape and atoms relaxed", "program": "The DFT code, with our own scripts for the modes and their slopes", "known_error": "In our tests on 14 insulators without moments, half of 62 measured slopes, all under 10 cm⁻¹ per GPa, were met within 0.4, and nine in ten within 1.1."}, "notes": ["A Grüneisen parameter is −d ln ν/d ln V, and a slope is that times the frequency over the bulk modulus, both at zero pressure and 0 K.", "In our tests, two codes' Grüneisen parameters differed by up to 0.15 for lines above 170 cm⁻¹, and mostly by up to 0.4 for those from 90 to 150, and none under 90 was compared. For a line near 90 cm⁻¹ that pressure softens fast, they were −5.9 and −4.4.", "Polar modes are taken at their transverse frequencies.", "The values leave out spin–orbit coupling.", "The remaining notes are on the crystal's structure and ground state.", "The gap in r²SCAN is typically 20 to 30% too narrow, by our tests."], "caution": "The crystal's structure or ground state is in some doubt; see the notes after the results.", "structure": {"cell": {"a": 4.615, "c": 9.114}, "sites": [["Zn", "2a", 0, 0, 0], ["Zn", "4d", 0, 0.5, 0.25], ["W", "2b", 0, 0, 0.5], ["N", "8i", 0.2341, 0.2341, 0.3813]], "relaxed_in": "r²SCAN", "starting_structure": "a calculated one from the Alexandria database"}, "values": {"highest_mode_slope_cm-1_per_GPa": 3.3, "highest_mode_gruneisen_parameter": 0.6, "least_gruneisen_parameter_of_modes_from_50_cm-1": 0.1, "modes": [{"frequency_cm-1": 146, "symmetry": "E", "allowed_in": "Raman and infrared", "gruneisen_parameter": 0.1, "slope_cm-1_per_GPa": 0.1, "kinetic_energy_and_motion": "Zn 86%"}, {"frequency_cm-1": 153, "symmetry": "B2", "allowed_in": "Raman and infrared", "gruneisen_parameter": 1.0, "slope_cm-1_per_GPa": 0.9, "kinetic_energy_and_motion": "Zn 74%, W 25%"}, {"frequency_cm-1": 158, "symmetry": "B1", "allowed_in": "Raman", "gruneisen_parameter": 0.7, "slope_cm-1_per_GPa": 0.7, "kinetic_energy_and_motion": "Zn 96%"}, {"frequency_cm-1": 173, "symmetry": "E", "allowed_in": "Raman and infrared", "gruneisen_parameter": 0.4, "slope_cm-1_per_GPa": 0.4, "kinetic_energy_and_motion": "Zn 74%, W 22%"}, {"frequency_cm-1": 212, "symmetry": "E", "allowed_in": "Raman and infrared", "gruneisen_parameter": 2.02, "slope_cm-1_per_GPa": 2.6, "kinetic_energy_and_motion": "Zn 81%, W 16%"}, {"frequency_cm-1": 230, "symmetry": "B2", "allowed_in": "Raman and infrared", "gruneisen_parameter": 1.76, "slope_cm-1_per_GPa": 2.5, "kinetic_energy_and_motion": "Zn 76%, W 21%"}, {"frequency_cm-1": 431, "symmetry": "B2", "allowed_in": "Raman and infrared", "gruneisen_parameter": 1.75, "slope_cm-1_per_GPa": 4.6, "kinetic_energy_and_motion": "N 91%"}, {"frequency_cm-1": 435, "symmetry": "E", "allowed_in": "Raman and infrared", "gruneisen_parameter": 1.86, "slope_cm-1_per_GPa": 5.0, "kinetic_energy_and_motion": "N 91%"}, {"frequency_cm-1": 456, "symmetry": "E", "allowed_in": "Raman and infrared", "gruneisen_parameter": 2.0, "slope_cm-1_per_GPa": 5.6, "kinetic_energy_and_motion": "N 93%"}, {"frequency_cm-1": 504, "symmetry": "A2", "allowed_in": "neither Raman nor infrared", "gruneisen_parameter": 1.61, "slope_cm-1_per_GPa": 5.0, "kinetic_energy_and_motion": "N 100%"}, {"frequency_cm-1": 550, "symmetry": "A1", "allowed_in": "Raman", "gruneisen_parameter": 1.31, "slope_cm-1_per_GPa": 4.4, "kinetic_energy_and_motion": "N 100%"}, {"frequency_cm-1": 562, "symmetry": "B1", "allowed_in": "Raman", "gruneisen_parameter": 1.41, "slope_cm-1_per_GPa": 4.8, "kinetic_energy_and_motion": "N 96%"}, {"frequency_cm-1": 702, "symmetry": "E", "allowed_in": "Raman and infrared", "gruneisen_parameter": 0.99, "slope_cm-1_per_GPa": 4.3, "kinetic_energy_and_motion": "N 91%; stretches W–N"}, {"frequency_cm-1": 720, "symmetry": "B2", "allowed_in": "Raman and infrared", "gruneisen_parameter": 0.98, "slope_cm-1_per_GPa": 4.3, "kinetic_energy_and_motion": "N 91%; stretches W–N"}, {"frequency_cm-1": 888, "symmetry": "A1", "allowed_in": "Raman", "gruneisen_parameter": 0.6, "slope_cm-1_per_GPa": 3.3, "kinetic_energy_and_motion": "N 100%; stretches W–N"}], "bulk_modulus_GPa": 163, "percent_change_of_axes_for_1_percent_of_volume": {"a": 0.33, "c": 0.33}}, "ground_state": {"method": "r²SCAN", "program": "dft", "energy_above_hull_meV_per_atom": 11, "magnetic_order": "none"}, "notes_on_the_results": {"notes": ["A separate calculation of its harmonic spectrum, by frozen waves, found no imaginary mode at its own wavevectors.", "The remaining notes are on the crystal's structure and ground state.", "The crystal lies 11 meV per atom above another structure of this formula, one from the Materials Project in space group Pmn2_1."]}, "run_times": {"this_property": ["r²SCAN relaxation in a fixed cell, 5 runs (8 atoms, 400 k-points): from 10 s (1 step) to 21 s (4 steps) on 4 vCPUs (AMD EPYC), summing to 79 s.", "r²SCAN DFPT Γ-point phonons with their ground state, 3 runs (8 atoms, 147 k-points): 13 to 16 s each on 16 vCPUs, summing to 44 s.", "Together these used 17 vCPU-minutes."]}}